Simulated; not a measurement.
{"formula": "MgHg4S5", "space_group": "P3m1", "property": "relaxed structure and formation energy", "method": {"name": "r²SCAN+rVV10", "program": "dft", "known_error": "On compounds with a large volume per atom in our tests, it missed measured formation enthalpies by 0.06 eV per atom and volumes by 1.7% on average. Its competing phases and elements may have used any of our builds. Put on one zero, their energies agreed within 0.13 meV per atom in nine of ten, but about one magnetic run in fifty ended in another state."}, "notes": ["A learned potential took the relaxation's first steps, and DFT finished it. No distortion of lower symmetry was looked for, except any that an order of spins or orbitals brings, so the crystal may be unstable against one.", "The values with spin–orbit coupling rest on a further run, with no atom moved. All the others leave it out.", "The hull is built from a list of measured and predicted phases of these elements, in the same method. Most of those were relaxed by a learned potential and then loosely by DFT, which in a few left the potential's cell as it was.", "A label such as Mg1 counts that element's sites, in the structure's order.", "The formation energy is relative to hcp Mg, solid Hg and orthorhombic S₈.", "Our list of phases has no other structure of this formula, so none was compared.", "Its two gaps alone don't show whether spin–orbit coupling has inverted the bands."], "caution": "Some of these results are doubtful; see the notes after them.", "structure": {"cell": {"a": 4.138, "c": 33.705}, "sites": [["Mg", "1a", 0, 0, 0], ["Mg", "1a", 0, 0, 0.1949], ["Hg", "1a", 0, 0, 0.3927], ["Hg", "1a", 0, 0, 0.596], ["Hg", "1a", 0, 0, 0.7995], ["Hg", "1b", "1/3", "2/3", 0.0954], ["Hg", "1b", "1/3", "2/3", 0.2905], ["Hg", "1b", "1/3", "2/3", 0.4943], ["Hg", "1b", "1/3", "2/3", 0.6977], ["Hg", "1b", "1/3", "2/3", 0.901], ["S", "1a", 0, 0, 0.1221], ["S", "1a", 0, 0, 0.3169], ["S", "1a", 0, 0, 0.5203], ["S", "1a", 0, 0, 0.7237], ["S", "1a", 0, 0, 0.9272], ["S", "1b", "1/3", "2/3", 0.0196], ["S", "1b", "1/3", "2/3", 0.2145], ["S", "1b", "1/3", "2/3", 0.4185], ["S", "1b", "1/3", "2/3", 0.622], ["S", "1b", "1/3", "2/3", 0.8254]], "relaxed_in": "r²SCAN+rVV10", "before_relaxation": {"source": "a calculated one from the Alexandria database", "space_group": "P3m1", "cell": {"a": 4.204, "c": 34.189}, "sites": [["Mg", "1a", 0, 0, 0], ["Mg", "1a", 0, 0, 0.1936], ["Hg", "1a", 0, 0, 0.3912], ["Hg", "1a", 0, 0, 0.5954], ["Hg", "1a", 0, 0, 0.7997], ["Hg", "1b", "1/3", "2/3", 0.0948], ["Hg", "1b", "1/3", "2/3", 0.2887], ["Hg", "1b", "1/3", "2/3", 0.4932], ["Hg", "1b", "1/3", "2/3", 0.6975], ["Hg", "1b", "1/3", "2/3", 0.9016], ["S", "1a", 0, 0, 0.1211], ["S", "1a", 0, 0, 0.3151], ["S", "1a", 0, 0, 0.5193], ["S", "1a", 0, 0, 0.7236], ["S", "1a", 0, 0, 0.9274], ["S", "1b", "1/3", "2/3", 0.0189], ["S", "1b", "1/3", "2/3", 0.2127], ["S", "1b", "1/3", "2/3", 0.4172], ["S", "1b", "1/3", "2/3", 0.6215], ["S", "1b", "1/3", "2/3", 0.8255]]}}, "values": {"formation_energy_eV_per_atom": -0.481, "energy_above_hull_meV_per_atom": 52, "cohesive_energy_eV_per_atom": 2.5, "band_gap_eV": 0.18, "gap_is_direct": true, "least_direct_gap_eV": 0.18, "density_g_per_cm3": 6.56, "volume_Å3_per_atom": 24.99, "magnetic_order": "none", "formation_energy_with_spin_orbit_eV_per_atom": -0.491, "band_gap_with_spin_orbit_eV": 0.13, "least_direct_gap_with_spin_orbit_eV": 0.13, "dimensions_of_bonding": 3, "is_polar": true, "nearest_neighbours_Å": {"Mg–S": 2.45, "Hg–S": 2.54}, "neighbours": {"Mg1 and Mg2": "4 S at 2.45 to 2.48 Å [MgS₄ tetrahedron, angles 105 to 113°]", "Hg1, Hg2, Hg3, Hg4, Hg5, Hg6, Hg7 and Hg8": "4 S at 2.54 to 2.56 Å [HgS₄ tetrahedron]", "S1 and S5": "1 Mg at 2.45 Å and 3 Hg at 2.55 Å", "S2, S3, S4, S8, S9 and S10": "4 Hg at 2.54 to 2.56 Å", "S6 and S7": "3 Mg at 2.48 Å and 1 Hg at 2.56 Å"}, "lowest_mixture_of_other_formulas": [{"formula": "HgS", "space_group": "P3_221", "share_of_atoms": 0.8, "formation_energy_eV_per_atom": -0.242, "structure_is_from": "the Materials Project"}, {"formula": "MgS", "space_group": "Fm-3m", "share_of_atoms": 0.2, "formation_energy_eV_per_atom": -1.699, "structure_is_from": "the Materials Project"}], "energy_above_that_mixture_meV_per_atom": 52}, "notes_on_the_results": {"notes": ["With a gap as narrow as this crystal's, r²SCAN+rVV10 can put the wrong valley lowest, as it does in Ge.", "Through its 4 S, each Mg shares corners with 6 Mg (Mg–S–Mg 113°) and 6 Hg. Through its 4 S, each Hg shares corners with 0 to 6 Mg and 6 to 12 Hg (Hg–S–Hg 108 to 110°).", "The relaxed crystal is itself among the listed phases, one from Alexandria.", "No moments survive from a start with parallel spins.", "The band gap is direct, at Γ.", "In r²SCAN+rVV10, a gap as narrow as this crystal's is often half the real one, or less."]}, "run_times": {"relaxation_and_ground_state": ["The learned potential PET-MAD, first guess at the structure, which DFT may not use (20 atoms): 8 s on 4 vCPUs (AMD EPYC).", "r²SCAN+rVV10 single point, 4 runs (20 atoms): from 13 s (36 k-points, spin-polarised, light settings) to 24 s (200 k-points) on 16 vCPUs (AMD EPYC), summing to 66 s.", "r²SCAN+rVV10 single point, 2 runs (20 atoms, 36 k-points): 16 s (light settings) and 16 s on 4 vCPUs (AMD EPYC).", "r²SCAN+rVV10 relaxation (20 atoms, 49 k-points, 5 steps): 15 s on 16 vCPUs (AMD EPYC).", "r²SCAN+rVV10 single point with band energies, 2 runs (20 atoms, 64 k-points): 12 s (bands at 4 k-points) and 25 s (bands at 52 k-points) on 16 vCPUs (AMD EPYC).", "r²SCAN+rVV10+SOC single point with band energies, 2 runs (20 atoms, 36 k-points): 32 s (bands at 7 k-points) and 36 s (with a search for the band edges over many further k-points) on 16 vCPUs (AMD EPYC).", "Together these used 52 vCPU-minutes."]}}